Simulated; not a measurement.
{"formula": "K3B5O8(OH)2", "space_group": "Fdd2", "property": "electric field gradients and quadrupole couplings", "method": {"name": "r²SCAN", "program": "dft", "known_error": "In our tests on 74 crystals, 83 quadrupole couplings of various elements lay typically 10% from the measured ones, and within 25% four times in five, though small ones can be far off."}, "notes": ["The gradients are for atoms at rest. Vzz is the tensor's principal value of largest size. A coupling is the size of eQVzz/h, for the isotope's tabulated quadrupole moment Q (Stone, IAEA, INDC(NDS)-0833, 2021). A site's number counts its element's sites in the structure's order.", "Our tests had no ²H. Where water or a CH₃, NH₃ or NH₄ group turns, a measured coupling is an average, and can be far smaller.", "The remaining notes are on the crystal's structure and ground state.", "The gap in r²SCAN is typically 20 to 30% too narrow, by our tests."], "structure": {"cell": {"a": 13.794, "b": 19.326, "c": 7.618}, "sites": [["K", "8a", 0, 0, 0], ["K", "16b", 0.0138, 0.2185, 0.0233], ["H", "16b", 0.1055, 0.36, 0.3301], ["B", "8a", 0, 0, 0.4933], ["B", "16b", 0.0468, 0.3818, 0.0916], ["B", "16b", 0.0689, 0.1077, 0.3546], ["O", "16b", 0.0043, 0.1477, 0.4546], ["O", "16b", 0.0531, 0.4516, 0.1101], ["O", "16b", 0.0693, 0.0371, 0.3804], ["O", "16b", 0.0889, 0.3366, 0.2066], ["O", "16b", 0.123, 0.39, 0.4909]], "relaxed_in": "r²SCAN", "starting_structure": "a calculated one from the Open Quantum Materials Database"}, "values": {"sites": {"K1": {"Vzz_1e21_V_per_m2": -2.27, "asymmetry": 0.62, "isotope": "39K", "quadrupole_coupling_size_MHz": 3.31, "highest_NQR_line_MHz": 1.76}, "K2": {"Vzz_1e21_V_per_m2": 2.26, "asymmetry": 0.22, "isotope": "39K", "quadrupole_coupling_size_MHz": 3.29, "highest_NQR_line_MHz": 1.66}, "H": {"Vzz_1e21_V_per_m2": 1.09, "asymmetry": 0.16, "isotope": "2H", "quadrupole_coupling_size_MHz": 0.076, "highest_NQR_line_MHz": 0.06}, "B1": {"Vzz_1e21_V_per_m2": -0.31, "asymmetry": 0.37, "Vzz_axis": "at 47° to its shortest bond (to O)", "isotope": "11B", "quadrupole_coupling_size_MHz": 0.301, "highest_NQR_line_MHz": 0.154}, "B2": {"Vzz_1e21_V_per_m2": 2.59, "asymmetry": 0.2, "Vzz_axis": "at 89° to its shortest bond (to O)", "isotope": "11B", "quadrupole_coupling_size_MHz": 2.54, "highest_NQR_line_MHz": 1.28}, "B3": {"Vzz_1e21_V_per_m2": 2.54, "asymmetry": 0.54, "Vzz_axis": "at 89° to its shortest bond (to O)", "isotope": "11B", "quadrupole_coupling_size_MHz": 2.49, "highest_NQR_line_MHz": 1.3}, "O1": {"Vzz_1e21_V_per_m2": 7.45, "asymmetry": 0.55, "isotope": "17O", "quadrupole_coupling_size_MHz": 4.61, "highest_NQR_line_MHz": 1.31}, "O2": {"Vzz_1e21_V_per_m2": 8.11, "asymmetry": 0.12, "isotope": "17O", "quadrupole_coupling_size_MHz": 5.02, "highest_NQR_line_MHz": 1.5}, "O3": {"Vzz_1e21_V_per_m2": 8.46, "asymmetry": 0.09, "isotope": "17O", "quadrupole_coupling_size_MHz": 5.24, "highest_NQR_line_MHz": 1.57}, "O4": {"Vzz_1e21_V_per_m2": 7.1, "asymmetry": 0.41, "isotope": "17O", "quadrupole_coupling_size_MHz": 4.4, "highest_NQR_line_MHz": 1.28}, "O5": {"Vzz_1e21_V_per_m2": -6.28, "asymmetry": 0.59, "isotope": "17O", "quadrupole_coupling_size_MHz": 3.89, "highest_NQR_line_MHz": 1.1}}}, "ground_state": {"method": "r²SCAN", "program": "dft", "energy_above_hull_meV_per_atom": 3, "magnetic_order": "none"}, "notes_on_the_results": {"notes": ["By Löwdin's projections, B1's p orbital along the axis of Vzz holds 0.57 electrons, and the two across it 0.57 each on average; B2's p orbital along the axis of Vzz holds 0.54 electrons, and the two across it 0.61 each on average; B3's p orbital along the axis of Vzz holds 0.55 electrons, and the two across it 0.62 each on average. These counts move charge from anions to cations, so they compare only between sites with like neighbours, and to about 0.03 electron. In our tests an imbalance of under 0.2 electron followed the gradient poorly."]}, "run_times": {"this_property": ["r²SCAN single point with electric field gradients (40 atoms, 5×5×5 k-mesh): 24 s on 16 vCPUs (Intel Xeon).", "r²SCAN single point (40 atoms, 5×5×5 k-mesh): 42 s on 16 vCPUs (Intel Xeon).", "Together these used 18 vCPU-minutes."]}}